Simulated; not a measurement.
{"formula": "FeSi", "space_group": "P2_13", "property": "relaxed structure and ground state", "method": {"name": "PBEsol", "program": "dft", "in_general": "The crystal is relaxed with density functional theory in a plane-wave PAW code, using PBEsol, a GGA functional, with spin. DFT starts from a learned potential's guess (PET-MAD or PET-OMat) where that lies near the starting structure, and from the starting structure too where the guess goes far. A few collinear magnetic orders are tried wherever a moment survives, and the relaxation keeps the starting symmetry unless such an order lowers it. All this is at 0 K, for perfectly ordered crystals, without zero-point energy, spin–orbit coupling, a Hubbard U or long-range dispersion forces."}, "structure": {"cell": {"a": 4.403}, "sites": [["Fe", "4a", 0.1131, 0.1131, 0.1131], ["Si", "4a", 0.409, 0.409, 0.409]], "relaxed_in": "PBEsol", "starting_structure": "a calculated one from the Materials Project", "before_relaxation": {"space_group": "P2_13", "cell": {"a": 4.402}, "sites": [["Fe", "4a", 0.1131, 0.1131, 0.1131], ["Si", "4a", 0.4087, 0.4087, 0.4087]]}}, "values": {"volume_Å3_per_atom": 10.67, "density_g_per_cm3": 6.53, "formation_energy_eV_per_atom": -0.625, "band_gap_eV": 0.13, "least_direct_gap_eV": 0.16, "magnetic_order": "none"}, "notes_on_the_results": {"notes": ["Relaxed FeSi: space group P2_13, 8 atoms in the primitive cell, 10.67 Å³ per atom, 6.53 g/cm³", "Neighbours: Fe has 7 Si (1 at 2.26, 3 at 2.29 and 3 at 2.47 Å) and 6 Fe at 2.70 Å. Si has 7 Fe (1 at 2.26, 3 at 2.29 and 3 at 2.47 Å). The shortest Si–Si distance is 2.73 Å.", "Formation energy: −0.625 eV per atom, from hcp Fe (space group P6_3/mmc, antiferromagnetic in PBEsol, unlike the real metal; PBEsol puts this form 37 meV per atom lower than bcc Fe) and Si (space group Fd-3m).", "Magnetism: no moments. No lower state came from starting with parallel or opposed spins.", "Band gap (PBEsol): 0.13 eV, indirect, from a point near k = (0.29, 0.1, 0.1) to a point near k = (0.34, 0, 0.2). At their nearest, the two edges' k-points lie 0.22 Å⁻¹ apart. The least direct gap is 0.16 eV, at a point near k = (0.38, 0.14, 0.05). Here k is in the reciprocal axes of the conventional cell."]}, "run_times": {"this_calculation": ["PBEsol single point, 15 runs: from 2 s (8 atoms, 128 k-points, light settings) to 2.0 min (16 atoms, 6×6×6 k-mesh, spin-polarised, light settings) on 4 vCPUs (Intel Xeon), summing to 8.4 min.", "PBEsol single point, 2 runs (16 atoms, 216 k-points, spin-polarised, light settings): 72 s to 5.1 min each on 16 vCPUs (Intel Xeon).", "PBEsol relaxation, 3 runs (8 atoms): from 26 s (250 k-points, 5 steps) to 89 s (432 k-points, spin-polarised, 7 steps) on 4 vCPUs (Intel Xeon), summing to 3.2 min.", "PBEsol single point with band energies, 2 runs (8 atoms, 250 k-points): 17 s (bands at 52 k-points) and 25 s (bands at 100 k-points) on 4 vCPUs (Intel Xeon).", "Together these used 2.5 vCPU-hours."]}}